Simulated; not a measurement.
{"formula": "MgPt2Zn5", "space_group": "Immm", "property": "relaxed structure and formation energy", "method": {"name": "r²SCAN", "program": "our DFT code", "known_error": "On alloys and other crystals with few anions or none in our tests, it missed measured formation enthalpies by 0.05 eV per atom and volumes by 1.5% on average. Its competing phases and elements may have used any of our builds. Put on one zero, their energies agreed within 0.13 meV per atom in nine of ten, but about one magnetic run in fifty ended in another state."}, "notes": ["A learned potential took the relaxation's first steps, and DFT finished it. No distortion of lower symmetry was looked for, except any that an order of spins or orbitals brings, so the crystal may be unstable against one.", "The values with spin–orbit coupling rest on a further run, with no atom moved. All the others leave it out. In our tests on six compounds, our DFT code and VASP differed by 0.01 eV per atom on average in the coupling's effect on the formation energy.", "The hull is built from a list of measured and predicted phases of these elements, in the same method. Most of those were relaxed by a learned potential and then loosely by DFT, which in a few left the potential's cell as it was.", "In our tests the cohesive energies of 22 transition metals missed by 0.4 eV per atom on average, and a compound carries its elements' errors in proportion.", "The states at the Fermi level are averaged over about 0.1 eV.", "A label such as Zn1 counts that element's sites, in the structure's order.", "The formation energy is relative to hcp Mg, fcc Pt and hcp Zn.", "Our list of phases has no other structure of this formula, so none was compared."], "caution": "Some of these results are doubtful; see the notes after them.", "structure": {"cell": {"a": 4.236, "b": 7.629, "c": 8.01}, "sites": [["Mg", "2a", 0, 0, 0], ["Pt", "4j", 0.5, 0, 0.192], ["Zn", "2d", 0.5, 0, 0.5], ["Zn", "8l", 0, 0.169, 0.3281]], "relaxed_in": "r²SCAN", "before_relaxation": {"source": "a calculated one from the Alexandria database", "space_group": "Immm", "cell": {"a": 4.261, "b": 7.772, "c": 8.096}, "sites": [["Mg", "2a", 0, 0, 0], ["Pt", "4j", 0.5, 0, 0.1915], ["Zn", "2d", 0.5, 0, 0.5], ["Zn", "8l", 0, 0.1703, 0.3294]]}}, "values": {"formation_energy_eV_per_atom": -0.395, "energy_above_hull_meV_per_atom": 99, "cohesive_energy_eV_per_atom": 2.95, "band_gap_eV": 0.0, "states_at_fermi_level_per_eV_per_atom": 0.29, "unenhanced_sommerfeld_coefficient_mJ_per_K2_per_mol_of_atoms": 0.69, "density_g_per_cm3": 9.51, "volume_Å3_per_atom": 16.18, "magnetic_order": "none", "formation_energy_with_spin_orbit_eV_per_atom": -0.38, "band_gap_with_spin_orbit_eV": 0.0, "states_at_fermi_level_with_spin_orbit_per_eV_per_atom": 0.29, "dimensions_of_bonding": 3, "is_polar": false, "nearest_neighbours_Å": {"Pt–Zn": 2.47, "Mg–Pt": 2.62}, "neighbours": {"Mg": "4 Pt at 2.62 Å and 4 Zn at 2.93 Å", "Pt": "7 Zn (1 at 2.47, 2 at 2.53 and 4 at 2.71 Å), 2 Mg at 2.62 Å and 1 Pt at 3.08 Å", "Zn1": "2 Pt at 2.47 Å (180° apart) and 8 Zn at 2.84 Å", "Zn2": "3 Pt (1 at 2.53 and 2 at 2.71 Å), 6 Zn (1 at 2.58, 3 at 2.75 and 2 at 2.84 Å) and 1 Mg at 2.93 Å"}, "lowest_mixture_of_other_formulas": [{"formula": "PtZn3", "space_group": "I4/mmm", "share_of_atoms": 0.625, "formation_energy_eV_per_atom": -0.441, "structure_is_from": "the Materials Project"}, {"formula": "Mg2PtZn3", "space_group": "R-3m", "share_of_atoms": 0.188, "formation_energy_eV_per_atom": -0.485, "structure_is_from": "Alexandria"}, {"formula": "MgPtZn", "space_group": "Imma", "share_of_atoms": 0.188, "formation_energy_eV_per_atom": -0.683, "structure_is_by_analogy": true}], "energy_above_that_mixture_meV_per_atom": 99}, "notes_on_the_results": {"notes": ["In a separate calculation of its elastic constants at 0 K, a strain lowered the structure's energy, so it came out mechanically unstable. These values are for it undistorted.", "No lower state came from starting with parallel spins."]}, "run_times": {"relaxation_and_ground_state": ["The learned potential PET-MAD, first guess at the structure, which DFT may not use (8 atoms): 10 s on 4 vCPUs (Intel Xeon).", "Our DFT code, r²SCAN single point, 5 runs (8 atoms): from 7 s (288 k-points, light settings) to 16 s (768 k-points) on 4 vCPUs (AMD EPYC), summing to 52 s.", "Our DFT code, r²SCAN relaxation (8 atoms, 320 k-points, 6 steps): 9 s on 16 vCPUs (AMD EPYC).", "Our DFT code, r²SCAN single point with band energies (8 atoms, 375 k-points, bands at 282 k-points): 11 s on 16 vCPUs (AMD EPYC).", "Our DFT code, r²SCAN single point with density of states (8 atoms, 144 k-points, 1,152-point k-mesh for the density of states): 14 s on 4 vCPUs (AMD EPYC).", "Our DFT code, r²SCAN+SOC single point with density of states (8 atoms, 144 k-points, 1,152-point k-mesh for the density of states): 18 s on 16 vCPUs (AMD EPYC).", "Together these used 15 vCPU-minutes."]}}